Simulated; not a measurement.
{"formula": "Sc2In4O9", "space_group": "P-3c1", "property": "point defect", "of": {"defect": "Cl on O's site", "site": ["O", "12g", 0.0359, 0.3604, 0.9161]}, "method": {"name": "r²SCAN supercell at one k-point, searched from several starting structures in PBEsol, relaxed in VASP, given its energies by single points in our DFT code, corrected for its size, and set against HSE06's band edges", "program": "VASP 6.6.1 for the supercells' structures, with our DFT code for their energies, our DFT code for the band edges and the permittivity, and pydefect 0.10.1 for the correction", "known_error": "Twenty donors' levels were 0.15 eV from measured ones on average, but the seven deeper than 0.1 eV were 0.4 off and the worst 1.4; formation energies were 0.5 eV off for Schottky and Frenkel pairs, nearly all in halides, and a like calculation of neutral oxygen vacancies was 0.8 eV off. All those tests but the oxygen vacancies' had VASP's energies for the supercells, and not our DFT code's. The cells weren't relaxed again in our DFT code, which would usually change the energies only slightly."}, "notes": ["Charges from +1 to −1 were calculated, in a supercell of 120 atoms whose images lie 10.9 Å apart. There, at one mean-value k-point, away from Γ, VASP relaxed eleven defect structures with PBEsol, and then, with r²SCAN, the best at each charge that the defect held. A relaxation stops, often at its first step in the second functional, once it is predicted to gain under 4 meV more in the first or 8 meV in the second, and that gain is counted. One that runs out of steps may have up to 50 meV left. The size correction (after Kumagai and Oba) uses a static permittivity of 13.3 to 15.8 by axis. Of two sites it is on the one that is lowest at a charge of +1, by 0.12 eV in PBEsol. Its other charges were started only there, and on another site its levels may differ.", "The remaining notes are on the crystal's structure and ground state.", "The gap in r²SCAN is typically 20 to 30% too narrow, by our tests."], "caution": "Some of these results are doubtful; see the notes after them.", "structure": {"cell": {"a": 5.441, "c": 14.524}, "sites": [["Sc", "4c", 0, 0, 0.1448], ["In", "4d", "1/3", "2/3", 0.0233], ["In", "4d", "1/3", "2/3", 0.3096], ["O", "6f", 0.2903, 0, 0.25], ["O", "12g", 0.0359, 0.3604, 0.9161]], "relaxed_in": "r²SCAN", "starting_structure": "a calculated one from the Alexandria database"}, "values": {"host_band_gap_eV": 4.01, "stable_charges": [1, 0], "further_charges_may_be_stable": true, "transition_levels": [{"charges": "+1/0", "above_valence_band_eV": 3.99, "below_conduction_band_eV": 0.02, "kind": "shallow donor"}], "formation_energy_with_fermi_level_at_valence_band_top_eV": {"+1": -1.22, "0": 2.76}, "formation_energy_with_fermi_level_in_mid_gap_eV": 0.78, "growth_for_these_energies": {"favours_the_defect": "most", "chemical_potentials_from_elements_at_0_K_eV": {"Cl": -1.86, "O": -3.0}, "in_equilibrium_with": ["the phases into which the crystal would decompose, in its place", "solid In₂O₃ from the Materials Project", "solid In₇Cl₉ from the Materials Project", "solid InOCl from the Materials Project"]}}, "ground_state": {"method": "r²SCAN", "program": "our DFT code", "energy_above_hull_meV_per_atom": 41, "magnetic_order": "none"}, "notes_on_the_results": {"notes": ["Aligned by the mean electrostatic potential, HSE06's valence-band top lies 0.71 eV below r²SCAN's, and its conduction-band bottom 0.23 eV above r²SCAN's, whose gap is 3.07 eV with the supercell's settings. Unless it is said below, a deep level stays put while those edges move, so its depth changes by that edge's shift.", "The formation energies and levels are from single points in our DFT code with r²SCAN, at the same k-point, on the structures that VASP relaxed: the perfect cell's and the defect's at a charge of +1. The elements' energies are our DFT code's too, as the chemical potentials are. The structures, the spins, the orbitals that decide which states count and the band masses are VASP's. So are r²SCAN's own gap and band edges above.", "The level (+1/0) is shallow: no deeper state of its electron was found by a search that began in PBEsol, and a hydrogen-like model with a calculated band mass of 0.32 free-electron masses binds it by roughly 0.022 eV.", "At a charge of +1, it has 1 Sc at 2.40 Å and 3 In at 2.41 to 2.58 Å, where O had 1 Sc at 2.07 Å and 3 In at 2.13 to 2.26 Å.", "These energies put the crystal 41 meV per atom above its competing phases of other formulas, so it is taken as level with them, which narrows the chemical potentials' range or fixes them.", "At a charge of −1 the extra electrons spread widely from each of the search's usual starting structures that settled in PBEsol, whose conduction band lies too low. So four distorted starting structures were relaxed again at a k-point where that band lies 0.85 eV higher. None gave a settled structure with those electrons localised in the gap. A DX centre isn't ruled out.", "Cl₂ and O₂ are taken as no richer than at 1000 K and 1 bar, and all else is at 0 K. With the Fermi level less than 1.22 eV above the valence-band top its energy is below zero, so it would form until it had pushed the Fermi level back. The supercell's shape and volume were held, and the strain around this Cl reaches its images, so the formation energies may be too high or too low.", "Only the nearest neighbours are listed, so longer bonds may be left out. HSE06 often makes so wide a gap too narrow, by a few tenths of an eV or, in the widest, by over 2 eV, so levels may lie further from one edge or both than is given, and one just inside the true gap may be missed. The edges' error also passes into the formation energies of charged states, and of those with a shallow or localised carrier."]}, "run_times": {"this_property": ["Our DFT code, r²SCAN single point, 3 runs: from 14 s (30 atoms, 36 k-points) to 81 s (120 atoms, 1 k-point) on 4 vCPUs (Intel Xeon), summing to 2.6 min.", "Our DFT code, HSE06 single point with band energies (30 atoms, 36 k-points, bands at 2 k-points): 3.5 min on 16 vCPUs (Intel Xeon).", "Our DFT code, r²SCAN single point with band energies (30 atoms, 54 k-points, bands at 4 k-points): 11 s on 4 vCPUs (Intel Xeon 6975P-C).", "Our DFT code, r²SCAN DFPT Γ-point phonons, permittivity and Born charges with their ground state (30 atoms, 36 k-points, further k-points of its own for the field's response): 2.0 min on 16 vCPUs (Intel Xeon).", "pydefect, finite-size charge corrections, 14 runs: 2 to 4 s each on 4 vCPUs (AMD EPYC), summing to 34 s.", "Its runs, timed or not, include those on the perfect crystal, and any on an element, but not those behind its hull of competing phases."]}}